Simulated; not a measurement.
{"material": "Tl(0001) on B-ended HfB₂(0001) (aluminium diboride structure)", "family": "metal films on borides", "design": {"metal": "Tl(0001)", "substrate": "HfB2(0001):B"}, "interface": "Tl(0001) on B-ended HfB₂(0001) (aluminium diboride structure)", "metal_structure": "hcp", "model": "A clean film on a clean face, at 0 K. It is strained to a common cell with at least six of its atoms to a layer, and never to a smaller one or a multiple of that, even where the two lattices match, so it usually meets the face at many different sites. The work of adhesion is the work to part them, or twice the metal's surface energy if that is less. The contact angle follows from it by the Young–Dupré equation.", "method": "r²SCAN+rVV10 with PAW at 450 eV, in the DFT code. The learned potential PET-MAD searched for the face's reconstruction and the film's placing, and DFT relaxed the lowest that it found, with the ceramic's lower half held and the film's outer layers rigid. There is no dipole correction. Each material's crystal and surface energy, and an insulator's band edges, were calculated once beforehand, and aren't among this design's timed runs.", "check_against_measurements": {"summary": "The work of adhesion was compared with published wetting, mostly read at second hand (Samsonov 1973, Passerone 2006 and 2007, and others). Nearly all is of liquid drops, whose works were divided by 0.78, the median ratio of the liquids' measured tensions to the calculated surface energies. On 18 pairs, changes were 1.21 J/m² off, against 1.36 for predicting none. All 18 were calculated to wet fully, though 13 were measured at over 90°, perhaps on oxidised faces. Each value is then twice the metal's surface energy, whatever the substrate. With one disputed pair, Cu on TiB₂, the method is no better than predicting no change. The height is unchecked. Those pairs are all on TiB₂, ZrB₂ and HfB₂, so the other borides are unchecked, as are films of Sb, Bi and compounds.", "properties": {"work of adhesion": {"bar": "missed, with an error in a change of 1.21 J/m² where at most 0.45 was allowed, and 55% of signs right where 80% were needed", "least_change_taken_as_resolved": "1.3 J/m²"}}}, "work_of_adhesion_J_per_m2": 0.94, "work_to_part_J_per_m2": 1.99, "work_to_part_before_sides_relax_J_per_m2": 2.17, "work_to_part_by_PET_MAD_J_per_m2": 1.31, "given_back_as_sides_relax_J_per_m2": {"film": 0.13, "ceramic": 0.05}, "contact_angle_degrees": 0, "metal_surface_energy_J_per_m2": 0.47, "ceramic_surface_energy_mean_of_both_faces_J_per_m2": 4.41, "first_layer_above_highest_ceramic_atom_angstrom": 2.4, "first_layer_to_nearest_ceramic_atom": {"Tl–Hf": {"least_angstrom": 3.95, "mean_angstrom": 4.23, "film_atoms": 7, "film_atoms_near_the_least": 4, "near_means_within_angstrom": 0.35}, "Tl–B": {"least_angstrom": 2.53, "mean_angstrom": 2.6, "film_atoms": 7, "film_atoms_near_the_least": 7, "near_means_within_angstrom": 0.35}}, "in_the_top_angstrom_of_a_cell_of_the_bare_face": "2 B", "area_angstrom2": 76.5, "film_principal_strains": [0.018, 0.018], "angle_as_laid_between_film_shortest_in_plane_bond_and_face_shortest_repeat_degrees": 19.1, "k_mesh": [3, 3, 1], "structure_relaxed_by_PET_MAD": {"cell_angstrom": [[9.397, 0.0, 0.0], [-4.699, 8.138, 0.0], [0.0, 0.0, 30.62]], "elements": ["Hf", "Hf", "Hf", "Hf", "Hf", "Hf", "Hf", "Hf", "Hf", "B", "B", "B", "B", "B", "B", "B", "B", "B", "B", "B", "B", "B", "B", "B", "B", "B", "B", "Hf", "Hf", "Hf", "Hf", "Hf", "Hf", "Hf", "Hf", "Hf", "B", "B", "B", "B", "B", "B", "B", "B", "B", "B", "B", "B", "B", "B", "B", "B", "B", "B", "Hf", "Hf", "Hf", "Hf", "Hf", "Hf", "Hf", "Hf", "Hf", "B", "B", "B", "B", "B", "B", "B", "B", "B", "B", "B", "B", "B", "B", "B", "B", "B", "B", "Tl", "Tl", "Tl", "Tl", "Tl", "Tl", "Tl", "Tl", "Tl", "Tl", "Tl", "Tl", "Tl", "Tl", "Tl", "Tl", "Tl", "Tl", "Tl", "Tl", "Tl", "Tl", "Tl", "Tl", "Tl", "Tl", "Tl", "Tl"], "positions_angstrom": [[0.0, 0.0, 5.5], [-1.566, 2.713, 5.5], [-3.132, 5.426, 5.5], [3.132, 0.0, 5.5], [1.566, 2.713, 5.5], [0.0, 5.426, 5.5], [6.265, 0.0, 5.5], [4.699, 2.713, 5.5], [3.132, 5.426, 5.5], [0.001, 1.808, 7.176], [-1.566, 4.521, 7.176], [-3.132, 7.234, 7.176], [3.133, 1.808, 7.176], [1.567, 4.521, 7.176], [0.001, 7.234, 7.176], [6.265, 1.808, 7.176], [4.699, 4.521, 7.176], [3.133, 7.234, 7.176], [1.566, 0.905, 7.176], [-0.0, 3.617, 7.176], [-1.567, 6.33, 7.176], [4.698, 0.905, 7.176], [3.132, 3.617, 7.176], [1.566, 6.33, 7.176], [7.83, 0.905, 7.176], [6.264, 3.617, 7.176], [4.698, 6.33, 7.176], [0.0, 0.0, 8.914], [-1.566, 2.713, 8.914], [-3.132, 5.425, 8.914], [3.132, 0.0, 8.914], [1.566, 2.713, 8.914], [-0.0, 5.425, 8.914], [6.265, 0.0, 8.914], [4.698, 2.713, 8.914], [3.132, 5.425, 8.914], [0.0, 1.808, 10.656], [-1.564, 4.519, 10.658], [-3.13, 7.231, 10.656], [3.135, 1.809, 10.657], [1.567, 4.521, 10.659], [0.003, 7.233, 10.658], [6.266, 1.808, 10.658], [4.701, 4.52, 10.658], [3.133, 7.232, 10.657], [1.568, 0.905, 10.656], [0.001, 3.618, 10.657], [-1.563, 6.328, 10.657], [4.702, 0.905, 10.658], [3.134, 3.617, 10.658], [1.568, 6.329, 10.658], [7.831, 0.904, 10.657], [6.267, 3.616, 10.659], [4.7, 6.327, 10.657], [0.004, -0.0, 12.41], [-1.563, 2.712, 12.424], [-3.128, 5.427, 12.421], [3.134, 0.003, 12.413], [1.566, 2.712, 12.416], [0.001, 5.428, 12.426], [6.268, 0.001, 12.423], [4.7, 2.715, 12.426], [3.135, 5.425, 12.425], [-0.001, 1.803, 14.075], [-1.561, 4.516, 14.066], [-3.125, 7.233, 14.077], [3.135, 1.817, 14.069], [1.57, 4.521, 14.076], [0.004, 7.239, 14.075], [6.266, 1.81, 14.068], [4.71, 4.524, 14.071], [3.134, 7.232, 14.068], [1.568, 0.904, 14.078], [-0.0, 3.622, 14.065], [-1.557, 6.337, 14.078], [4.709, 0.905, 14.064], [3.128, 3.616, 14.074], [1.573, 6.328, 14.066], [7.838, 0.899, 14.074], [6.27, 3.617, 14.08], [4.703, 6.323, 14.066], [10.241, 2.983, 16.438], [7.327, 5.213, 16.51], [8.043, 8.564, 16.332], [4.064, 4.135, 16.55], [10.758, 6.435, 16.566], [1.993, 9.948, 16.559], [4.652, 7.781, 16.303], [4.054, 9.611, 19.562], [6.074, 3.784, 19.628], [6.735, 7.279, 19.536], [12.12, 2.62, 19.564], [9.427, 4.952, 19.589], [10.09, 8.435, 19.593], [3.399, 6.113, 19.573], [10.086, 2.989, 22.362], [7.401, 5.314, 22.362], [8.072, 8.802, 22.362], [4.045, 4.151, 22.362], [10.757, 6.476, 22.362], [2.031, 9.964, 22.362], [4.716, 7.639, 22.362], [4.045, 9.577, 25.12], [6.059, 3.764, 25.12], [6.73, 7.251, 25.12], [12.1, 2.601, 25.12], [9.415, 4.926, 25.12], [10.086, 8.414, 25.12], [3.374, 6.089, 25.12]]}, "structure_relaxed_by_DFT": {"cell_angstrom": [[9.397, 0.0, 0.0], [-4.699, 8.138, 0.0], [0.0, 0.0, 30.62]], "elements": ["Hf", "Hf", "Hf", "Hf", "Hf", "Hf", "Hf", "Hf", "Hf", "B", "B", "B", "B", "B", "B", "B", "B", "B", "B", "B", "B", "B", "B", "B", "B", "B", "B", "Hf", "Hf", "Hf", "Hf", "Hf", "Hf", "Hf", "Hf", "Hf", "B", "B", "B", "B", "B", "B", "B", "B", "B", "B", "B", "B", "B", "B", "B", "B", "B", "B", "Hf", "Hf", "Hf", "Hf", "Hf", "Hf", "Hf", "Hf", "Hf", "B", "B", "B", "B", "B", "B", "B", "B", "B", "B", "B", "B", "B", "B", "B", "B", "B", "B", "Tl", "Tl", "Tl", "Tl", "Tl", "Tl", "Tl", "Tl", "Tl", "Tl", "Tl", "Tl", "Tl", "Tl", "Tl", "Tl", "Tl", "Tl", "Tl", "Tl", "Tl", "Tl", "Tl", "Tl", "Tl", "Tl", "Tl", "Tl"], "positions_angstrom": [[0.0, 0.0, 5.5], [-1.566, 2.713, 5.5], [-3.132, 5.426, 5.5], [3.132, 0.0, 5.5], [1.566, 2.713, 5.5], [0.0, 5.426, 5.5], [6.265, 0.0, 5.5], [4.699, 2.713, 5.5], [3.132, 5.426, 5.5], [0.001, 1.808, 7.176], [-1.566, 4.521, 7.176], [-3.132, 7.234, 7.176], [3.133, 1.808, 7.176], [1.567, 4.521, 7.176], [0.001, 7.234, 7.176], [6.265, 1.808, 7.176], [4.699, 4.521, 7.176], [3.133, 7.234, 7.176], [1.566, 0.905, 7.176], [-0.0, 3.617, 7.176], [-1.567, 6.33, 7.176], [4.698, 0.905, 7.176], [3.132, 3.617, 7.176], [1.566, 6.33, 7.176], [7.83, 0.905, 7.176], [6.264, 3.617, 7.176], [4.698, 6.33, 7.176], [0.0, 0.0, 8.914], [-1.566, 2.713, 8.914], [-3.132, 5.425, 8.914], [3.132, 0.0, 8.914], [1.566, 2.713, 8.914], [0.0, 5.425, 8.914], [6.265, 0.0, 8.914], [4.698, 2.713, 8.914], [3.132, 5.425, 8.914], [-0.001, 1.809, 10.655], [-1.566, 4.521, 10.657], [-3.132, 7.233, 10.655], [3.133, 1.81, 10.656], [1.566, 4.521, 10.656], [0.0, 7.234, 10.656], [6.264, 1.809, 10.658], [4.699, 4.521, 10.658], [3.132, 7.233, 10.655], [1.566, 0.904, 10.655], [0.0, 3.618, 10.657], [-1.566, 6.329, 10.656], [4.699, 0.904, 10.656], [3.132, 3.618, 10.657], [1.566, 6.329, 10.658], [7.83, 0.904, 10.656], [6.265, 3.617, 10.656], [4.698, 6.329, 10.656], [0.001, -0.004, 12.39], [-1.566, 2.708, 12.403], [-3.128, 5.428, 12.402], [3.132, 0.004, 12.392], [1.562, 2.711, 12.398], [-0.001, 5.428, 12.406], [6.265, -0.0, 12.403], [4.696, 2.715, 12.405], [3.133, 5.424, 12.405], [-0.006, 1.801, 14.072], [-1.566, 4.516, 14.068], [-3.128, 7.234, 14.072], [3.13, 1.817, 14.07], [1.564, 4.521, 14.07], [0.0, 7.24, 14.072], [6.263, 1.81, 14.069], [4.704, 4.52, 14.073], [3.131, 7.231, 14.066], [1.564, 0.904, 14.076], [-0.004, 3.619, 14.064], [-1.561, 6.337, 14.075], [4.702, 0.907, 14.063], [3.125, 3.618, 14.074], [1.566, 6.329, 14.073], [7.832, 0.897, 14.073], [6.267, 3.617, 14.067], [4.7, 6.324, 14.068], [10.224, 3.0, 16.427], [7.295, 5.214, 16.5], [8.082, 8.57, 16.341], [4.041, 4.124, 16.558], [10.761, 6.409, 16.593], [2.009, 9.964, 16.566], [4.634, 7.75, 16.318], [4.028, 9.561, 19.399], [6.078, 3.761, 19.472], [6.753, 7.248, 19.406], [12.121, 2.646, 19.388], [9.438, 4.898, 19.37], [10.053, 8.408, 19.377], [3.378, 6.132, 19.367], [10.092, 2.996, 22.062], [7.407, 5.321, 22.062], [8.078, 8.809, 22.062], [4.051, 4.159, 22.062], [10.763, 6.484, 22.062], [2.038, 9.972, 22.062], [4.722, 7.646, 22.062], [4.051, 9.584, 24.82], [6.065, 3.771, 24.82], [6.736, 7.259, 24.82], [12.106, 2.608, 24.82], [9.421, 4.934, 24.82], [10.092, 8.421, 24.82], [3.38, 6.096, 24.82]]}, "work_of_adhesion_is_capped": "The calculated work to part is larger than the metal's own work of cohesion, so the work of adhesion is the latter. The work to part is the interface's, and a margin of under about 0.1 J/m² doesn't settle which would break first.", "run_times": ["search of a film's placings with PET-MAD (109 atoms): 39 s on 16 vCPUs (AMD EPYC).", "r²SCAN+rVV10 relaxation of a slab, 5 runs (28 to 109 atoms): 67 to 218 s each on 16 vCPUs (AMD EPYC, Intel Xeon)."]}